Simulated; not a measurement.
{"material": "amorphous Dy₀.₈Al₀.₂O₁.₀₉N₀.₂₇ on InGaAs₂", "family": "amorphous insulators on silicon, germanium and other cubic channels", "design": {"channel": "InGaAs2", "host": "Dy", "guest": "Al", "share": 0.2, "nitrogen": 0.2}, "what": "one periodic stack of amorphous Dy₀.₈Al₀.₂O₁.₀₉N₀.₂₇ and InGaAs₂(001), with two interfaces", "formula": "Al12Dy48Ga24In24As40N18O75", "method": "A stack is periodic, with two abrupt interfaces on InGaAs₂(001), and has no native oxide, interlayer, hydrogen or fixed charge. Both of the channel's faces end in Ga and In. The insulator has just enough extra anions to take the electrons of the faces' cut bonds. The channel is an unstrained, ordered cell of eight atoms, and not a random alloy. The insulator was melted and quenched between the faces by the learned potential PET-MAD, with every mass set to 25 u, under restraints that keep the channel whole, its back bonds free of anions, the anions apart and the film unpolarised. Then r²SCAN relaxed it for up to about eight steps at one k-point, with the channel's inner planes held, and lined up the two sides by the potentials at their atoms. The insulator's edges are medians over 6 cells of the glass alone, which PET-MAD quenched and r²SCAN relaxed. They are from PBE0 with 1/ε∞ of exact exchange, in one snapshot of PET-MAD's zero-point and 300 K vibrations. The channel's edges are HSE06's at r²SCAN's lattice, with the valence edge raised as spin–orbit coupling raises r²SCAN's. The code is our DFT code, but for the channel's lattice and spin–orbit shift and the glass's ε∞, which are VASP's.", "check_against_measurements": {"summary": "This method failed its check, against internal photoemission from one group on 12 channels and photoemission from seven groups on silicon. Between channels, a change in the insulator's conduction edge over the channel's valence edge was 0.68 eV off (root mean square), where 0.5 was allowed and predicting no change gives 0.70. A change of insulator was 0.69 eV off for electrons, against 0.64, and 0.87 for holes, against 0.92. Without silica, both were about twice as far off as predicting no change. Against internal photoemission, the conduction edges of insulators other than silica lay 0.5 eV too low on silicon, on average, and 0.5 eV too high on germanium. Barriers for holes were 0.7 eV too high on average, and Al₂O₃'s and HfO₂'s on silicon 0.9 to 2.3 eV too high. Nine of the alloy channels weren't compared, SiGe among them. The channel's gap, which the barrier for electrons subtracts, is unchecked, as are the density, the permittivity and the bonds.", "properties": {}}, "known_limit": "Where our DFT code holds a lanthanide's 4f shell in the core, it uses pslibrary's PAW files with an added f projector. That projector was set by agreement with VASP, so a repeat in VASP isn't wholly independent.", "caveats": ["The potential feels no long-range field, and it sets where the ions near the interface end up, and so the interface's dipole. Melting eight pairs again in r²SCAN moved their mean barriers by up to 0.7 eV, and the standard errors leave that out.", "A stack has a gap if r²SCAN gives it over 0.3 eV at its one k-point. The others are averaged in, and the mean is unsound if they are the majority.", "The learned potential treated Dy as Y. DFT has Dy with its 4f shell in the core, so the edges leave out any 4f levels.", "By our own rule, a cell is partly crystallised if its cations' strongest Bragg peak is over half a perfect crystal's. Glassy ones have 0.15 to 0.4 of it, and some lie between.", "The hybrid's gaps of these glasses can miss those of real films by about 2 eV either way. Silica's is 9.9 eV against a measured 8.9 (Afanas'ev and Stesmans, 2000)."], "this_stack": {"electron_barrier_ev": 2.527, "hole_barrier_ev": 1.011, "r2scan_gap_at_one_k_point_ev": 0.355}, "mean_of_all_stacks": {"electron_barrier_ev": 2.223, "hole_barrier_ev": 1.313, "percent_with_a_gap": 100.0}, "partly_crystallised": false, "strongest_bragg_peak_of_the_cations": 0.217, "mean_atom_of_the_channel_faces": {"bonds_to_insulator_anions": 1.688, "bonds_to_insulator_cations": 0.062, "bonds_along_the_face": 0.0, "share_with_under_four_bonds": 0.312}, "largest_force_left_ev_angstrom": 0.042, "quench_ps": 13.8, "structure_from_learned_potential": {"lattice_angstrom": [[11.782, 0.0, 0.0], [0.0, 11.782, 0.0], [0.0, 0.0, 33.724]], "sites_fractional": [["Ga", 0.9822, 0.9963, 0.4302], ["In", 0.293, 0.2699, 0.4379], ["Ga", 0.0095, 0.4837, 0.4381], ["In", 0.2095, 0.7441, 0.4519], ["Ga", 0.5473, 0.9795, 0.4413], ["In", 0.7706, 0.2993, 0.4481], ["Ga", 0.4757, 0.4829, 0.4182], ["In", 0.7919, 0.7574, 0.4329], ["As", 0.1266, 0.3612, 0.393], ["As", 0.4059, 0.1132, 0.3997], ["As", 0.1106, 0.8743, 0.3918], ["As", 0.3741, 0.6476, 0.3963], ["As", 0.6281, 0.3729, 0.3914], ["As", 0.8727, 0.1453, 0.3965], ["As", 0.6323, 0.8608, 0.3912], ["As", 0.9057, 0.6168, 0.3916], ["Ga", 0.001, 0.2498, 0.3498], ["In", 0.2542, 0.0031, 0.3523], ["Ga", 0.0043, 0.7522, 0.3475], ["In", 0.2506, 0.5038, 0.3507], ["Ga", 0.5013, 0.2441, 0.3503], ["In", 0.7538, 0.0067, 0.3502], ["Ga", 0.4985, 0.7495, 0.3489], ["In", 0.7568, 0.5065, 0.3485], ["As", 0.1151, 0.125, 0.3057], ["As", 0.385, 0.375, 0.3057], ["As", 0.1151, 0.625, 0.3057], ["As", 0.385, 0.875, 0.3057], ["As", 0.6151, 0.125, 0.3057], ["As", 0.885, 0.375, 0.3057], ["As", 0.6151, 0.625, 0.3057], ["As", 0.885, 0.875, 0.3057], ["Ga", 0.0, 0.0, 0.262], ["In", 0.25, 0.25, 0.262], ["Ga", 0.0, 0.5, 0.262], ["In", 0.25, 0.75, 0.262], ["Ga", 0.5, 0.0, 0.262], ["In", 0.75, 0.25, 0.262], ["Ga", 0.5, 0.5, 0.262], ["In", 0.75, 0.75, 0.262], ["As", 0.1151, 0.375, 0.2183], ["As", 0.385, 0.125, 0.2183], ["As", 0.1151, 0.875, 0.2183], ["As", 0.385, 0.625, 0.2183], ["As", 0.6151, 0.375, 0.2183], ["As", 0.885, 0.125, 0.2183], ["As", 0.6151, 0.875, 0.2183], ["As", 0.885, 0.625, 0.2183], ["Ga", 0.0, 0.25, 0.1747], ["In", 0.25, 0.0, 0.1747], ["Ga", 0.0, 0.75, 0.1747], ["In", 0.25, 0.5, 0.1747], ["Ga", 0.5, 0.25, 0.1747], ["In", 0.75, 0.0, 0.1747], ["Ga", 0.5, 0.75, 0.1747], ["In", 0.75, 0.5, 0.1747], ["As", 0.1151, 0.125, 0.131], ["As", 0.385, 0.375, 0.131], ["As", 0.1151, 0.625, 0.131], ["As", 0.385, 0.875, 0.131], ["As", 0.6151, 0.125, 0.131], ["As", 0.885, 0.375, 0.131], ["As", 0.6151, 0.625, 0.131], ["As", 0.885, 0.875, 0.131], ["Ga", 0.9991, 0.0002, 0.0879], ["In", 0.2499, 0.2518, 0.0868], ["Ga", 0.9941, 0.5075, 0.0872], ["In", 0.2445, 0.7558, 0.0872], ["Ga", 0.4996, 0.0056, 0.0856], ["In", 0.74, 0.2595, 0.0867], ["Ga", 0.4962, 0.5038, 0.0881], ["In", 0.7459, 0.7551, 0.0864], ["As", 0.1072, 0.3806, 0.0434], ["As", 0.3897, 0.137, 0.0379], ["As", 0.1116, 0.8769, 0.0404], ["As", 0.3852, 0.6366, 0.0436], ["As", 0.6034, 0.3847, 0.0401], ["As", 0.8745, 0.1224, 0.0463], ["As", 0.6176, 0.8865, 0.0395], ["As", 0.8835, 0.6354, 0.0378], ["Ga", 0.982, 0.2473, 0.0043], ["In", 0.2148, 0.0428, 0.0037], ["Ga", 0.9929, 0.7728, 0.9893], ["In", 0.2794, 0.4747, 0.0082], ["Ga", 0.4912, 0.271, 0.9895], ["In", 0.8012, 0.9586, 0.0007], ["Ga", 0.4889, 0.7725, 0.9977], ["In", 0.695, 0.5575, 0.0034], ["O", 0.0634, 0.2801, 0.5568], ["O", 0.5176, 0.7031, 0.5697], ["O", 0.0082, 0.1317, 0.8896], ["N", 0.4008, 0.3731, 0.7304], ["Dy", 0.6021, 0.3787, 0.7378], ["Dy", 0.7535, 0.222, 0.5623], ["O", 0.0832, 0.4433, 0.6377], ["O", 0.3437, 0.4298, 0.5469], ["N", 0.201, 0.062, 0.5572], ["N", 0.3026, 0.3252, 0.7062], ["Dy", 0.0085, 0.5795, 0.6728], ["O", 0.2857, 0.8749, 0.6542], ["O", 0.9656, 0.932, 0.6233], ["N", 0.4057, 0.4073, 0.4592], ["N", 0.0173, 0.5064, 0.8911], ["N", 0.9182, 0.3274, 0.9616], ["N", 0.0542, 0.2663, 0.7152], ["Dy", 0.8012, 0.9649, 0.5124], ["Dy", 0.7915, 0.5193, 0.5178], ["Dy", 0.3268, 0.7263, 0.5666], ["N", 0.9094, 0.4009, 0.4729], ["Dy", 0.9408, 0.1592, 0.6786], ["O", 0.9396, 0.9825, 0.7032], ["O", 0.0001, 0.7677, 0.8824], ["O", 0.8477, 0.0843, 0.7989], ["O", 0.3097, 0.0774, 0.7144], ["Dy", 0.2722, 0.68, 0.6688], ["Al", 0.6075, 0.0299, 0.6264], ["Dy", 0.0183, 0.2382, 0.4954], ["Al", 0.9053, 0.4591, 0.8538], ["O", 0.6893, 0.3118, 0.504], ["N", 0.2025, 0.5774, 0.7192], ["Dy", 0.0013, 0.9453, 0.905], ["O", 0.8681, 0.722, 0.6409], ["O", 0.311, 0.3122, 0.6136], ["Dy", 0.1988, 0.1879, 0.7544], ["Dy", 0.3535, 0.9033, 0.7202], ["Dy", 0.6777, 0.4291, 0.6429], ["O", 0.1141, 0.1445, 0.8107], ["Dy", 0.0687, 0.2623, 0.9246], ["Al", 0.3169, 0.6291, 0.8501], ["O", 0.3558, 0.1538, 0.7962], ["O", 0.5205, 0.482, 0.7884], ["O", 0.1834, 0.8325, 0.7293], ["O", 0.7523, 0.5188, 0.9437], ["O", 0.6443, 0.8657, 0.5369], ["N", 0.9139, 0.8869, 0.9628], ["O", 0.5835, 0.6675, 0.9731], ["O", 0.6326, 0.5337, 0.6966], ["N", 0.7034, 0.8982, 0.8014], ["O", 0.6716, 0.6092, 0.6151], ["Dy", 0.5361, 0.094, 0.7913], ["Dy", 0.6113, 0.7134, 0.6743], ["O", 0.9846, 0.3826, 0.8138], ["O", 0.7551, 0.4395, 0.768], ["Dy", 0.9359, 0.5126, 0.9537], ["O", 0.4341, 0.2003, 0.528], ["O", 0.6373, 0.0824, 0.5768], ["Dy", 0.0216, 0.0891, 0.5872], ["Dy", 0.8454, 0.7608, 0.8467], ["O", 0.4701, 0.0804, 0.6392], ["Dy", 0.7281, 0.3351, 0.9254], ["O", 0.8027, 0.2515, 0.7126], ["O", 0.6721, 0.737, 0.8716], ["O", 0.1811, 0.6059, 0.819], ["O", 0.7219, 0.0751, 0.6595], ["Dy", 0.5305, 0.0875, 0.8977], ["Al", 0.6852, 0.1763, 0.6953], ["O", 0.5798, 0.2754, 0.797], ["Dy", 0.9445, 0.1973, 0.8343], ["O", 0.8726, 0.9036, 0.4564], ["N", 0.73, 0.814, 0.7165], ["Dy", 0.5318, 0.8004, 0.8348], ["O", 0.8959, 0.2206, 0.614], ["O", 0.5801, 0.4395, 0.8886], ["N", 0.6307, 0.8731, 0.6295], ["O", 0.2214, 0.3708, 0.7826], ["O", 0.7613, 0.4005, 0.5777], ["Dy", 0.8672, 0.921, 0.7604], ["O", 0.4192, 0.2049, 0.87], ["Dy", 0.2586, 0.2454, 0.5508], ["Al", 0.3656, 0.4459, 0.5992], ["Al", 0.7589, 0.0085, 0.8332], ["O", 0.9481, 0.5524, 0.733], ["O", 0.6448, 0.0895, 0.8505], ["Al", 0.8217, 0.6099, 0.6113], ["O", 0.0567, 0.6633, 0.9552], ["O", 0.6425, 0.049, 0.4788], ["O", 0.3642, 0.6568, 0.5085], ["Dy", 0.7944, 0.6296, 0.7617], ["Dy", 0.0002, 0.7725, 0.5868], ["O", 0.1074, 0.1626, 0.978], ["N", 0.9275, 0.758, 0.7836], ["Dy", 0.5093, 0.0302, 0.5267], ["O", 0.5171, 0.4495, 0.6011], ["Dy", 0.1325, 0.9377, 0.5157], ["N", 0.8133, 0.3358, 0.867], ["O", 0.4412, 0.6887, 0.8819], ["O", 0.2259, 0.6786, 0.8917], ["O", 0.8157, 0.5662, 0.8322], ["Dy", 0.5117, 0.3635, 0.5144], ["O", 0.2098, 0.2908, 0.8835], ["O", 0.6008, 0.5353, 0.5279], ["O", 0.4391, 0.7278, 0.7002], ["O", 0.4682, 0.8941, 0.4789], ["O", 0.578, 0.1407, 0.729], ["Dy", 0.2461, 0.1171, 0.855], ["Dy", 0.4109, 0.3571, 0.9047], ["Al", 0.6308, 0.8419, 0.7581], ["O", 0.1627, 0.7892, 0.5559], ["O", 0.3978, 0.8531, 0.9653], ["Dy", 0.6738, 0.4175, 0.8286], ["Al", 0.57, 0.8402, 0.5822], ["Dy", 0.3251, 0.8367, 0.9077], ["O", 0.496, 0.912, 0.7634], ["O", 0.8763, 0.1366, 0.5267], ["Dy", 0.2682, 0.5007, 0.4932], ["N", 0.9042, 0.5977, 0.566], ["O", 0.3789, 0.7068, 0.8085], ["Al", 0.5761, 0.5684, 0.5775], ["Al", 0.0808, 0.6552, 0.9007], ["O", 0.9645, 0.9176, 0.5428], ["O", 0.3423, 0.4734, 0.8545], ["O", 0.1, 0.7292, 0.6473], ["O", 0.1983, 0.3055, 0.4899], ["O", 0.7227, 0.6732, 0.4811], ["Dy", 0.9567, 0.4006, 0.5941], ["Dy", 0.4334, 0.1976, 0.6886], ["O", 0.4295, 0.9047, 0.5727], ["N", 0.5614, 0.2336, 0.9421], ["Dy", 0.3063, 0.0169, 0.614], ["O", 0.3696, 0.3734, 0.9698], ["O", 0.6029, 0.2872, 0.6731], ["O", 0.4417, 0.9404, 0.8698], ["Dy", 0.1541, 0.4361, 0.8409], ["O", 0.063, 0.0654, 0.4708], ["Dy", 0.81, 0.8949, 0.6597], ["Dy", 0.1735, 0.2937, 0.6595], ["Dy", 0.5975, 0.6193, 0.9097], ["Dy", 0.9244, 0.372, 0.7485], ["Dy", 0.1063, 0.6896, 0.7674], ["Dy", 0.4448, 0.6212, 0.7581], ["Dy", 0.5497, 0.7276, 0.5005], ["Al", 0.2438, 0.4396, 0.7364], ["O", 0.196, 0.9709, 0.8963], ["O", 0.8558, 0.4933, 0.6444], ["O", 0.3247, 0.5869, 0.6133], ["N", 0.1299, 0.102, 0.6436], ["O", 0.8538, 0.9471, 0.8667], ["O", 0.6043, 0.6998, 0.7749], ["Dy", 0.4034, 0.3413, 0.8049], ["O", 0.1246, 0.5725, 0.4607], ["Dy", 0.1001, 0.9175, 0.6723]]}, "structure_after_r2scan": {"lattice_angstrom": [[11.782, 0.0, 0.0], [0.0, 11.782, 0.0], [0.0, 0.0, 33.724]], "sites_fractional": [["Ga", 0.981, 0.9854, 0.4315], ["In", 0.2907, 0.2624, 0.4387], ["Ga", 0.0089, 0.4763, 0.4409], ["In", 0.2147, 0.7372, 0.457], ["Ga", 0.549, 0.9676, 0.4434], ["In", 0.7698, 0.2917, 0.4496], ["Ga", 0.4729, 0.4762, 0.419], ["In", 0.7885, 0.7461, 0.4346], ["As", 0.1256, 0.3576, 0.3937], ["As", 0.406, 0.1077, 0.4], ["As", 0.1127, 0.8658, 0.3935], ["As", 0.3741, 0.6424, 0.3967], ["As", 0.6276, 0.3683, 0.3923], ["As", 0.8742, 0.1395, 0.3976], ["As", 0.6328, 0.8547, 0.3914], ["As", 0.9082, 0.6122, 0.3923], ["Ga", 0.9997, 0.2471, 0.3504], ["In", 0.2503, 0.9994, 0.3536], ["Ga", 0.0039, 0.7518, 0.3483], ["In", 0.2481, 0.5012, 0.3516], ["Ga", 0.4997, 0.2418, 0.3513], ["In", 0.7527, 0.0045, 0.3512], ["Ga", 0.4968, 0.7466, 0.3494], ["In", 0.7553, 0.5049, 0.3499], ["As", 0.1151, 0.125, 0.3057], ["As", 0.385, 0.375, 0.3057], ["As", 0.1151, 0.625, 0.3057], ["As", 0.385, 0.875, 0.3057], ["As", 0.6151, 0.125, 0.3057], ["As", 0.885, 0.375, 0.3057], ["As", 0.6151, 0.625, 0.3057], ["As", 0.885, 0.875, 0.3057], ["Ga", 0.0, 0.0, 0.262], ["In", 0.25, 0.25, 0.262], ["Ga", 0.0, 0.5, 0.262], ["In", 0.25, 0.75, 0.262], ["Ga", 0.5, 0.0, 0.262], ["In", 0.75, 0.25, 0.262], ["Ga", 0.5, 0.5, 0.262], ["In", 0.75, 0.75, 0.262], ["As", 0.1151, 0.375, 0.2183], ["As", 0.385, 0.125, 0.2183], ["As", 0.1151, 0.875, 0.2183], ["As", 0.385, 0.625, 0.2183], ["As", 0.6151, 0.375, 0.2183], ["As", 0.885, 0.125, 0.2183], ["As", 0.6151, 0.875, 0.2183], ["As", 0.885, 0.625, 0.2183], ["Ga", 0.0, 0.25, 0.1747], ["In", 0.25, 0.0, 0.1747], ["Ga", 0.0, 0.75, 0.1747], ["In", 0.25, 0.5, 0.1747], ["Ga", 0.5, 0.25, 0.1747], ["In", 0.75, 0.0, 0.1747], ["Ga", 0.5, 0.75, 0.1747], ["In", 0.75, 0.5, 0.1747], ["As", 0.1151, 0.125, 0.131], ["As", 0.385, 0.375, 0.131], ["As", 0.1151, 0.625, 0.131], ["As", 0.385, 0.875, 0.131], ["As", 0.6151, 0.125, 0.131], ["As", 0.885, 0.375, 0.131], ["As", 0.6151, 0.625, 0.131], ["As", 0.885, 0.875, 0.131], ["Ga", 0.0005, 0.9972, 0.0878], ["In", 0.2509, 0.2502, 0.087], ["Ga", 0.995, 0.5064, 0.0871], ["In", 0.2461, 0.7543, 0.0869], ["Ga", 0.4991, 0.004, 0.0856], ["In", 0.7419, 0.2574, 0.0867], ["Ga", 0.4969, 0.5023, 0.0879], ["In", 0.7464, 0.7542, 0.0863], ["As", 0.108, 0.3784, 0.0443], ["As", 0.3868, 0.1318, 0.0386], ["As", 0.1097, 0.8712, 0.0402], ["As", 0.3855, 0.6323, 0.0436], ["As", 0.6025, 0.3798, 0.041], ["As", 0.8754, 0.1182, 0.047], ["As", 0.6161, 0.8837, 0.0396], ["As", 0.8807, 0.6304, 0.0386], ["Ga", 0.9834, 0.2443, 0.0059], ["In", 0.21, 0.0396, 0.0044], ["Ga", 0.9893, 0.7604, 0.9897], ["In", 0.2803, 0.4691, 0.008], ["Ga", 0.4913, 0.2628, 0.9905], ["In", 0.8006, 0.9548, 0.0011], ["Ga", 0.4897, 0.7652, 0.9974], ["In", 0.6934, 0.5501, 0.0032], ["O", 0.0592, 0.2672, 0.558], ["O", 0.5148, 0.6902, 0.5719], ["O", 0.9961, 0.115, 0.8925], ["N", 0.3997, 0.3675, 0.7345], ["Dy", 0.6047, 0.3618, 0.7402], ["Dy", 0.7484, 0.2074, 0.5646], ["O", 0.0762, 0.4225, 0.6397], ["O", 0.3441, 0.4152, 0.5478], ["N", 0.197, 0.0484, 0.5593], ["N", 0.3036, 0.3084, 0.7094], ["Dy", 0.0057, 0.5621, 0.6739], ["O", 0.2785, 0.8593, 0.6562], ["O", 0.9613, 0.9178, 0.6251], ["N", 0.4043, 0.3985, 0.46], ["N", 0.0167, 0.4891, 0.8929], ["N", 0.9124, 0.3199, 0.9643], ["N", 0.051, 0.2495, 0.7175], ["Dy", 0.7991, 0.9536, 0.5134], ["Dy", 0.7865, 0.5048, 0.52], ["Dy", 0.3232, 0.7153, 0.5683], ["N", 0.9081, 0.3918, 0.4749], ["Dy", 0.9377, 0.1448, 0.68], ["O", 0.9324, 0.9685, 0.7049], ["O", 0.9933, 0.7485, 0.8838], ["O", 0.8465, 0.0664, 0.8019], ["O", 0.3024, 0.0587, 0.7178], ["Dy", 0.2658, 0.6631, 0.6694], ["Al", 0.6004, 0.0173, 0.6288], ["Dy", 0.0143, 0.2262, 0.4972], ["Al", 0.9033, 0.4425, 0.856], ["O", 0.6893, 0.3031, 0.5056], ["N", 0.191, 0.5577, 0.7186], ["Dy", 0.9962, 0.9286, 0.9047], ["O", 0.8618, 0.7084, 0.6431], ["O", 0.3017, 0.2998, 0.6139], ["Dy", 0.1942, 0.1727, 0.7568], ["Dy", 0.3413, 0.8826, 0.7217], ["Dy", 0.6725, 0.4147, 0.645], ["O", 0.1133, 0.1349, 0.8145], ["Dy", 0.0585, 0.2512, 0.9242], ["Al", 0.3114, 0.6134, 0.8503], ["O", 0.3547, 0.141, 0.7988], ["O", 0.5246, 0.4665, 0.7905], ["O", 0.1721, 0.8111, 0.731], ["O", 0.7473, 0.508, 0.9446], ["O", 0.6418, 0.8538, 0.539], ["N", 0.9159, 0.8803, 0.9648], ["O", 0.5835, 0.6599, 0.973], ["O", 0.636, 0.5229, 0.7011], ["N", 0.684, 0.8997, 0.801], ["O", 0.6667, 0.5945, 0.6178], ["Dy", 0.5362, 0.0749, 0.7942], ["Dy", 0.6059, 0.6997, 0.6752], ["O", 0.9806, 0.3688, 0.8154], ["O", 0.7551, 0.4246, 0.771], ["Dy", 0.9305, 0.5024, 0.9531], ["O", 0.4309, 0.1872, 0.5284], ["O", 0.6286, 0.0708, 0.5793], ["Dy", 0.0177, 0.0746, 0.5891], ["Dy", 0.8404, 0.7395, 0.8472], ["O", 0.463, 0.0661, 0.6424], ["Dy", 0.7244, 0.3223, 0.9272], ["O", 0.7986, 0.2399, 0.7144], ["O", 0.6643, 0.725, 0.8713], ["O", 0.1734, 0.5893, 0.8198], ["O", 0.7156, 0.0623, 0.6614], ["Dy", 0.5279, 0.0686, 0.901], ["Al", 0.6819, 0.1631, 0.6972], ["O", 0.578, 0.2583, 0.8], ["Dy", 0.9414, 0.1821, 0.836], ["O", 0.8704, 0.8927, 0.4575], ["N", 0.7213, 0.8008, 0.7178], ["Dy", 0.5236, 0.7863, 0.8343], ["O", 0.8906, 0.2058, 0.6154], ["O", 0.5773, 0.4231, 0.8907], ["N", 0.6245, 0.8607, 0.6317], ["O", 0.2167, 0.3549, 0.7838], ["O", 0.7539, 0.3849, 0.5806], ["Dy", 0.8547, 0.9067, 0.7614], ["O", 0.4159, 0.1858, 0.8747], ["Dy", 0.2545, 0.2315, 0.5519], ["Al", 0.3606, 0.4317, 0.6001], ["Al", 0.7535, 0.9936, 0.8355], ["O", 0.9452, 0.5395, 0.7348], ["O", 0.6446, 0.0778, 0.8552], ["Al", 0.8166, 0.5956, 0.6138], ["O", 0.0547, 0.6509, 0.9564], ["O", 0.6411, 0.038, 0.4812], ["O", 0.3614, 0.645, 0.5104], ["Dy", 0.7828, 0.6147, 0.7594], ["Dy", 0.9949, 0.7583, 0.5886], ["O", 0.1068, 0.1624, 0.9793], ["N", 0.9132, 0.742, 0.7841], ["Dy", 0.5057, 0.0171, 0.5289], ["O", 0.511, 0.4383, 0.6048], ["Dy", 0.1268, 0.9252, 0.518], ["N", 0.815, 0.3189, 0.8704], ["O", 0.4355, 0.6752, 0.8824], ["O", 0.2223, 0.6648, 0.8921], ["O", 0.8096, 0.5481, 0.8372], ["Dy", 0.509, 0.3497, 0.5147], ["O", 0.2069, 0.2754, 0.8857], ["O", 0.5971, 0.5215, 0.5305], ["O", 0.4333, 0.7093, 0.7011], ["O", 0.4705, 0.8807, 0.4801], ["O", 0.5784, 0.1268, 0.7325], ["Dy", 0.2483, 0.1017, 0.857], ["Dy", 0.4058, 0.343, 0.9051], ["Al", 0.6195, 0.831, 0.7583], ["O", 0.1577, 0.7775, 0.5586], ["O", 0.4019, 0.8462, 0.9643], ["Dy", 0.6725, 0.3998, 0.8309], ["Al", 0.5664, 0.8274, 0.5842], ["Dy", 0.3218, 0.8231, 0.9077], ["O", 0.4832, 0.8961, 0.7638], ["O", 0.8715, 0.1242, 0.5283], ["Dy", 0.2668, 0.4885, 0.4949], ["N", 0.8986, 0.5827, 0.5684], ["O", 0.3747, 0.6865, 0.8086], ["Al", 0.5709, 0.5548, 0.58], ["Al", 0.0784, 0.6388, 0.9011], ["O", 0.9603, 0.9058, 0.5451], ["O", 0.3391, 0.4583, 0.8553], ["O", 0.0939, 0.7132, 0.6484], ["O", 0.1954, 0.2922, 0.4909], ["O", 0.7179, 0.6597, 0.4821], ["Dy", 0.9507, 0.3842, 0.5958], ["Dy", 0.4307, 0.1767, 0.6935], ["O", 0.4259, 0.8917, 0.5744], ["N", 0.5628, 0.2159, 0.9451], ["Dy", 0.2997, 0.003, 0.6164], ["O", 0.3733, 0.3667, 0.9709], ["O", 0.5968, 0.2736, 0.6765], ["O", 0.4341, 0.9281, 0.8697], ["Dy", 0.1515, 0.418, 0.8414], ["O", 0.0575, 0.0534, 0.473], ["Dy", 0.804, 0.8813, 0.661], ["Dy", 0.1716, 0.2784, 0.6621], ["Dy", 0.592, 0.6062, 0.9091], ["Dy", 0.9228, 0.359, 0.7503], ["Dy", 0.0931, 0.668, 0.7673], ["Dy", 0.4459, 0.6017, 0.7584], ["Dy", 0.5483, 0.7153, 0.5034], ["Al", 0.2407, 0.4247, 0.7375], ["O", 0.1909, 0.9562, 0.8982], ["O", 0.8508, 0.4785, 0.6466], ["O", 0.3168, 0.5728, 0.6136], ["N", 0.1249, 0.0867, 0.6457], ["O", 0.8461, 0.9247, 0.8678], ["O", 0.599, 0.6893, 0.7768], ["Dy", 0.4023, 0.328, 0.8048], ["O", 0.1225, 0.5638, 0.4639], ["Dy", 0.0924, 0.9012, 0.6737]]}, "definitions": "The barrier for holes is the channel's valence edge less the insulator's, and that for electrons is the insulator's conduction edge less the channel's. By our own rule, the glass's valence edge passes over one filled level for every 20 anions, which in oxides usually puts it 0.2 to 0.7 eV under the highest, and with nitrogen can put it further. Its conduction edge passes over up to as many empty levels that are spread over fewer than ten atoms.", "run_times": ["r²SCAN and HSE06 on the channel's crystal in our DFT code (8 atoms): 279 s on 16 vCPUs (AMD EPYC).", "melt, quench and vibrations of the glass with PET-MAD, 6 runs (104 atoms): 2,412 to 2,528 s each on 4 vCPUs (AMD EPYC).", "r²SCAN relaxation of the glass in our DFT code, 6 runs (104 atoms): 136 to 326 s each on 16 vCPUs (AMD EPYC, Intel Xeon).", "levels of the glass in our DFT code, once with HSE06 and twice with dielectric-dependent PBE0, 6 runs (104 atoms): 237 to 625 s each on 16 vCPUs (AMD EPYC, Intel Xeon).", "melt and quench of the insulator on the channel with PET-MAD, 10 runs (241 atoms): 573 to 3,084 s each on 16 vCPUs (AMD EPYC, Intel Xeon).", "r²SCAN relaxation of the stack in our DFT code, 10 runs (241 atoms): 397 to 1,240 s each on 16 vCPUs (AMD EPYC, Intel Xeon)."]}